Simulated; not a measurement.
{"formula": "K2AgPS4", "space_group": "P-1", "property": "relaxed structure and formation energy", "method": {"name": "r²SCAN+rVV10", "program": "dft"}, "notes": ["A learned potential took the relaxation's first steps, and DFT finished it. No distortion of lower symmetry was looked for, except any that an order of spins or orbitals brings, so the crystal may be unstable against one.", "The hull is built from a list of measured and predicted phases of these elements, in the same method. Most of those were relaxed by a learned potential and then loosely by DFT, which in a few left the potential's cell as it was.", "In our tests the cohesive energies of 22 transition metals missed by 0.4 eV per atom on average, and a compound carries its elements' errors in proportion.", "A label such as K1 counts that element's sites, in the structure's order.", "The formation energy is relative to bcc K, fcc Ag, black P (measured enthalpies usually start from red P or else from white P, which lies higher) and orthorhombic S₈.", "Our list of phases has no other structure of this formula, so none was compared.", "r²SCAN+rVV10 puts Cu's and Ag's filled d levels too high, so such a compound's gap is typically 0.6 to 1.1 eV too narrow, and can close."], "values": {"formation_energy_eV_per_atom": -0.885, "energy_above_hull_meV_per_atom": 9, "cohesive_energy_eV_per_atom": 3.49, "band_gap_eV": 2.64, "gap_is_direct": false, "least_direct_gap_eV": 2.68, "density_g_per_cm3": 2.88, "volume_Å3_per_atom": 24.92, "magnetic_order": "none", "dimensions_of_bonding": 3, "is_polar": false, "nearest_neighbours_Å": {"P–S": 2.03, "Ag–S": 2.46, "K–S": 3.11}, "neighbours": {"K1": "8 S at 3.17 to 3.89 Å and 2 Ag at 3.47 and 3.84 Å [1 more S at 4.02 Å]", "K2": "7 S at 3.11 to 3.39 Å", "Ag": "4 S (3 at 2.46 to 2.55 and 1 at 2.94 Å) [AgS₄, with angles of 75 to 130°; 1 more S at 3.43 Å]", "P": "4 S at 2.03 to 2.07 Å", "S1 and S4": "1 P at 2.05 to 2.07 Å, 1 Ag at 2.46 to 2.54 Å (P–S–Ag 93 to 110°) and 4 K (3 at 3.11 to 3.45 and 1 at 3.76 to 3.89 Å)", "S2": "1 P at 2.06 Å, 2 Ag at 2.55 and 2.94 Å and 3 K (1 at 3.17, 1 at 3.26 and 1 at 3.42 Å)", "S3": "1 P at 2.03 Å and 4 K at 3.20 to 3.39 Å"}, "shortest_distances_of_other_pairs_Å": {"Ag–Ag": 3.64, "K–P": 3.72}, "lowest_mixture_of_other_formulas": [{"formula": "K3PS4", "space_group": "Pnma", "share_of_atoms": 0.5, "formation_energy_eV_per_atom": -1.195, "structure_is_from": "the Materials Project"}, {"formula": "KAg2PS4", "space_group": "I-42m", "share_of_atoms": 0.5, "formation_energy_eV_per_atom": -0.593, "structure_is_from": "the Materials Project"}], "energy_above_that_mixture_meV_per_atom": 9}, "structure": {"cell": {"a": 6.52, "b": 6.721, "c": 10.601, "alpha": 95.51, "beta": 106.7, "gamma": 112.8}, "sites": [["K", "2i", 0.0606, 0.0294, 0.3054], ["K", "2i", 0.3578, 0.7266, 0.1034], ["Ag", "2i", 0.2921, 0.6024, 0.4113], ["P", "2i", 0.3658, 0.6476, 0.7402], ["S", "2i", 0.0676, 0.5703, 0.7937], ["S", "2i", 0.3276, 0.36, 0.6266], ["S", "2i", 0.3373, 0.2208, 0.0908], ["S", "2i", 0.3851, 0.8781, 0.6244]], "relaxed_in": "r²SCAN+rVV10", "before_relaxation": {"source": "a guess, made by putting other elements into another crystal's structure, and relaxing or resizing it with learned potentials", "space_group": "P-1", "cell": {"a": 6.553, "b": 6.789, "c": 10.742, "alpha": 95.2, "beta": 106.57, "gamma": 111.88}, "sites": [["K", "2i", 0.0721, 0.0233, 0.3127], ["K", "2i", 0.3555, 0.7256, 0.1023], ["Ag", "2i", 0.2898, 0.5853, 0.4174], ["P", "2i", 0.3572, 0.6468, 0.7377], ["S", "2i", 0.0599, 0.5702, 0.7889], ["S", "2i", 0.3321, 0.3644, 0.6309], ["S", "2i", 0.3523, 0.2233, 0.0962], ["S", "2i", 0.3728, 0.871, 0.6203]]}}, "notes_on_the_results": {"notes": ["Through its 4 S, Ag shares edges with 1 Ag and 1 P, and corners with 2 P. Through its 4 S, P shares an edge with 1 Ag, and corners with 2 Ag. That count leaves out K.", "No moments survive from a start with parallel spins.", "The band gap is indirect, from the zone-boundary point k = (0, 0, 0.5) to the zone-boundary point k = (0.5, 0, 0). The least direct gap lies at the zone-boundary point k = (0, 0, 0.5). Here k is in the reciprocal axes of the conventional cell."], "on_the_method": {"known_error": "On compounds with a large volume per atom in our tests, it missed measured formation enthalpies by 0.06 eV per atom and volumes by 1.7% on average. Its competing phases and elements may have used any of our builds. Put on one zero, their energies agreed within 0.13 meV per atom in nine of ten, but about one magnetic run in fifty ended in another state."}}, "run_times": {"relaxation_and_ground_state": ["The learned potential PET-MAD, first guess at the structure, which DFT may not use (16 atoms): 11 s on 4 vCPUs (AMD EPYC).", "r²SCAN+rVV10 single point, 2 runs (16 atoms): 8 s (24 k-points, spin-polarised) and 12 s (112 k-points) on 16 vCPUs (AMD EPYC).", "r²SCAN+rVV10 relaxation (16 atoms, 24 k-points, 6 steps): 8 s on 16 vCPUs (AMD EPYC).", "r²SCAN+rVV10 single point with band energies, 2 runs (16 atoms, 32 k-points): 6 s (bands at 14 k-points) and 10 s (bands at 77 k-points) on 16 vCPUs (AMD EPYC).", "Together these used 12 vCPU-minutes."]}}